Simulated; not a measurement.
{"title": "A matched pair for the selective deposition of HfO₂: HfCl₄, with SiMe₃(NMe₂) as the inhibitor, on hydroxylated Si and on SiO₂", "precursor": "HfCl₄ [hafnium tetrachloride]", "inhibitor": "SiMe₃(NMe₂) [(dimethylamino)trimethylsilane]", "co-reactant": "H₂O [water]", "series": ["Selective deposition: HfCl₄ [hafnium tetrachloride], after SiMe₃(NMe₂) [(dimethylamino)trimethylsilane], on two surfaces. The first is each member in turn, and the second is amorphous SiO₂ with 4.1 OH per nm²"], "method": "Plane-wave PAW DFT, on periodic slabs. Learned potentials quenched any glass and proposed the poses and paths, and r²SCAN+rVV10 refined the lowest, so it gives the structures, bond lengths and charges. The other functionals' energies are single points on those structures, with hybrids only where the slab has a gap. A lower pose or path may exist, and only a few sorts of first reaction were searched. On a layer those were up to three sorts at what is left of the surface, and one attack on the inhibitor.", "known_errors": "Such calculations failed our test of whether they predict a measured selectivity. A kinetic rule, which we fixed beforehand, turned their energies into a call of growth on one surface, on the other, or with no selectivity. It was right for 22 of 50 published cases (44%), where always saying “no selectivity” is right for 25. Of the 25 selective cases it got 6 and had 3 backwards, and it called 9 of the other 25 selective. Where all the functionals agreed it was right for 19 of 38. On 24 further cases it got 11, as does that same guess. This tests the slabs, the energies and that rule together, and says nothing of any one energy's accuracy. The simpler comparisons of rates that are given here weren't tested themselves, and neither they nor the methods' agreement should be read as a forecast of whether or where a film grows. Each surface is one small, ideal patch, which is taken to stay as it is. A rate is that of the most reactive site that was found, however scarce, so a face with few such sites can seem as reactive as one with many. Steps, grain boundaries, dirt, later reactions, the precursor's decomposition in the gas and the growth of nuclei are left out, so a ratio of first steps' rates isn't a film's selectivity. This method's transition states missed our check against measurements: r²SCAN+rVV10 put 18 of 19, mostly of small molecules on silicon and metals, lower against the gas than experiments do, and was off by 0.38 eV on average (76% of their mean size, or 3.7 decades in a rate at 250 °C), and rev-vdW-DF2 by 0.30 eV (59%). A second check judged r²SCAN+rVV10's mean errors by pass marks that we fixed beforehand. Its measurements are mostly of small molecules, and its desorptions mostly of weakly bound ones, near 200 K. The 55 free-energy barriers to desorption from metals were 22% off, mostly too high, which passes, but is no better than guessing one value for all (rev-vdW-DF2 was 30% off, mostly too low, and misses). Without Au and Ag r²SCAN+rVV10's error is 32%, which would miss. The 31 on bare oxides and graphite were 18% off, which passes (rev-vdW-DF2 was 29% off, and misses). The 20 prefactors of desorption were 1.5 decades off, mostly too high, which only just passes, but is no better than guessing one value for all. The 16 free-energy barriers to a first reaction on metals were 26% off, mostly too low, which misses (rev-vdW-DF2 was 26% off, mostly too low, and misses). The 14 free-energy barriers to a layer's decomposition on metals were 51% off, mostly too high, which misses, and is no better than guessing one value for all (rev-vdW-DF2 was 50% off, and misses). The worst was four times too high, in a perfect layer that left its fragments no free site, and 3 more layers gave no value. The 10 chances that a precursor reacts at a collision were 4.2 decades off, too high in 8, which misses, and is no better than guessing one value for all (rev-vdW-DF2 was 4.0 decades off, too high in 8, and misses). About half of those references are our estimates from the dose that saturates a face, whereas the calculation is for its best site. The 12 chances that H₂ or CH₄ reacts at a collision with a metal were 1.6 decades off, too high in 12, which passes (rev-vdW-DF2 was 1.0 decades off, too high in 10, and passes). The 43 full layers' densities were 27% off, which misses. On metals the outcome was right for 42 of 43 molecules that react on heating, and 18 of 27 that leave whole, which misses. Another 5 of its slowest cases hadn't ended. No rate was checked for a precursor of Mo, Ru or Hf, on a native oxide, or for any precursor on a layer. The SiO₂ slab isn't in its lowest form. The values here count from the slab as it was prepared, unless they say otherwise.", "definitions": "Energies are electronic ones, in eV, with no zero-point term. A binding energy, a top and a reaction energy count from the surface and the molecule apart, and are negative where they lie lower. A reaction's top is its highest saddle, or what stands in for one, and its products may lie higher still. Its barrier is that top above the whole molecule's bound state, as it's given. No barrier was searched between that state and the gas or a path's start, so the desorption barrier is taken as the binding's size. A reaction's values are those of the site where its path was followed, and its product may lie lower at another. A table of the fastest reaction's rates takes each method's own fastest at each temperature. But on a layer each reaction's way in from the gas was followed too, and gives the top where it's the harder step. A layer's loss counts from the intact layer, with any co-reactant apart. It's that of one of the better-held molecules, so a weaker one may go sooner, and the last ones later. A method that has no value for it is given r²SCAN+rVV10's in the fates. Those and the uptakes are a freshly dosed layer's, before any co-reactant. A star marks what is bound to the surface, and ·H a molecule or ligand that has taken up a hydrogen.", "rates": {"about": "Rates are by transition-state theory, from each named method's energies on r²SCAN+rVV10's structures, with a value for each temperature. The spread is the range of the methods' logarithms. rev-vdW-DF2 and optB88-vdW are close kin, so their agreement shows little. Gases are ideal, with their translation, rigid rotation, symmetry number and spin. Calculated vibrations are r²SCAN+rVV10's harmonic ones, of the whole molecule and of the surface's light atoms that it engages. A small imaginary one counts as real, and any under 50 cm⁻¹ is raised to that. Vibrations from the clean face are r²SCAN+rVV10's harmonic ones for the same sort of state without the inhibitor, so they leave out any entropy that crowding takes. Estimated vibrations come from a rule of ours, which turns a gas's rigid motions into soft vibrations and is fitted to calculated ones, so their prefactors are only typical ones. On 919 calculated states, most of them outside that fit, it misses the free energy's thermal part by 12% on average (about 13-fold in a rate at 280 °C), and by far more with bulky ligands, so it's shifted to match a like calculated state where there is one. Every site is taken to cover 0.2 nm², to match the calculated one, to ignore its neighbours and to trap each molecule that strikes it while it's empty. Desorption follows from that by detailed balance. “At once” marks a constant over kT/h, about 10¹³ s⁻¹, where this theory fails and no spread is given. A reaction's rate is how fast an unreacted site is converted for good, if that were its only reaction. A product can fall back until its by-product leaves, or until a further step uses it up, which is assumed to take a second. Only the time that a site spends unreacted is counted, so a rate can exceed that step's. A layer's group that leaves as a molecule counts as lost only once it's in the gas. The rate includes the wait for a molecule, so it can't exceed the collisions, and methods that all reach that limit may still differ on the barrier. Tunnelling, other conformers and a weakly bound molecule's free gliding are left out, so the spread isn't the whole error. These are single steps on an ideal face, and not rates of growth.", "celsius": [150, 250, 350], "pressures_Pa": {"precursor": 10, "inhibitor": 100, "co-reactant": 100}}, "surfaces": {"hydroxylated Si": {"is": "Si(100)-(2×1), with one OH and one H on each dimer, and every OH on the same side of the row", "slab's_band_edges_from_the_vacuum_eV": {"r²SCAN+rVV10": {"highest_filled": -4.92, "lowest_empty": -3.38}, "HSE06-D3(BJ)": {"highest_filled": -5.22, "lowest_empty": -3.23}}}, "SiO₂": {"is": "amorphous SiO₂ with 4.1 OH per nm²", "note": "This is one patch of 1.5 nm² of one glass, whose sites differ from each other and from other patches'. It has strained small rings, and hollows about 5 Å deep.", "slab's_band_edges_from_the_vacuum_eV": {"r²SCAN+rVV10": {"highest_filled": -8.15, "lowest_empty": -1.93}, "HSE06-D3(BJ)": {"highest_filled": -9.09, "lowest_empty": -1.75}}}}, "precursor_on_the_clean_surfaces": {"hydroxylated Si": {"cell": "1.18 nm², 84 atoms before the gas, 2×2 k-points and 540 eV", "whole_molecule": {"held_by": "2 bonds between its Hf and the face's O and 2 hydrogen bonds between its Cl and the face's H", "shortest_distances_Å": {"its Hf to the face's O": 2.37, "its Cl to the face's H": 2.44}, "its_most_stretched_bond": "Hf–Cl, by 5%", "binding_energy_eV": {"r²SCAN+rVV10": -1.25, "rev-vdW-DF2": -1.05, "optB88-vdW": -1.22, "HSE06-D3(BJ)": -1.36, "ωB97M-V": -1.44, "spread": "0.39 eV (31%)"}, "vibrations": "calculated", "desorption": {"log10_prefactor_per_second_at_250_C": 17.6, "log10_rate_constant_per_second": {"r²SCAN+rVV10": [4.0, 6.6, 8.3], "rev-vdW-DF2": [6.4, 8.5, 10.0], "optB88-vdW": [4.3, 6.9, 8.6], "HSE06-D3(BJ)": [2.6, 5.5, 7.4], "ωB97M-V": [1.7, 4.8]}}}, "fastest_reaction_by_r²SCAN+rVV10_at_250_C": {"equation": "O–H* + HfCl₄ → O–HfCl₃* + HCl", "sort": "exchange of its Cl with the face's O–H", "lengths_at_its_top_Å": {"O–H, parting": 1.63, "H–Cl, forming": 1.35, "Hf–O, forming": 2.04}, "reaction_energy_with_the_by_product_in_the_gas_eV": {"r²SCAN+rVV10": -0.49, "rev-vdW-DF2": -0.44, "optB88-vdW": -0.55, "HSE06-D3(BJ)": -0.62, "ωB97M-V": -0.61, "spread": "0.18 eV (37%)"}, "desorption_barrier_of_the_by_product_eV": {"r²SCAN+rVV10": 0.2, "rev-vdW-DF2": 0.13, "optB88-vdW": 0.18, "HSE06-D3(BJ)": 0.15, "ωB97M-V": 0.17, "spread": "0.07 eV (35%)"}, "vibrations": "calculated", "log10_prefactor_per_second_at_250_C": 12.5}}, "SiO₂": {"cell": "1.45 nm², 101 atoms before the gas, 1×1 k-points and 540 eV", "whole_molecule": {"held_by": "2 bonds between its Hf and the face's O and 2 hydrogen bonds between its Cl and the face's H", "shortest_distances_Å": {"its Hf to the face's O": 2.32, "its Cl to the face's H": 2.36}, "its_most_stretched_bond": "Hf–Cl, by 6%", "bader_charge_of_the_bound_molecule_e": -0.04, "binding_energy_eV": {"r²SCAN+rVV10": -1.32, "rev-vdW-DF2": -1.03, "optB88-vdW": -1.28, "HSE06-D3(BJ)": -1.36, "ωB97M-V": -1.44, "spread": "0.41 eV (31%)"}, "vibrations": "calculated", "desorption": {"log10_prefactor_per_second_at_250_C": 17.4, "log10_rate_constant_per_second": {"r²SCAN+rVV10": [3.0, 5.7, 7.6], "rev-vdW-DF2": [6.4, 8.5, 9.9], "optB88-vdW": [3.5, 6.2, 8.0], "HSE06-D3(BJ)": [2.5, 5.4, 7.3], "ωB97M-V": [1.6, 4.6, 6.7], "spread": [4.8, 3.9, 3.2]}}}, "fastest_reaction_by_r²SCAN+rVV10_at_250_C": {"equation": "O–H* + HfCl₄ → O–HfCl₃* + HCl", "sort": "exchange of its Cl with the face's O–H", "lengths_at_its_top_Å": {"O–H, parting": 1.39, "H–Cl, forming": 1.43, "Hf–O, forming": 2.1}, "reaction_energy_with_the_by_product_in_the_gas_eV": {"r²SCAN+rVV10": -0.56, "rev-vdW-DF2": -0.43, "optB88-vdW": -0.59, "HSE06-D3(BJ)": -0.66, "ωB97M-V": -0.67, "spread": "0.24 eV (43%)"}, "desorption_barrier_of_the_by_product_eV": {"r²SCAN+rVV10": 0.5, "rev-vdW-DF2": 0.4, "optB88-vdW": 0.49, "HSE06-D3(BJ)": 0.43, "ωB97M-V": 0.49, "spread": "0.10 eV (20%)"}, "vibrations": "calculated", "log10_prefactor_per_second_at_250_C": 12.5}}}, "inhibitor_on_the_clean_surfaces": {"hydroxylated Si": {"cell": "1.18 nm², 84 atoms before the gas, 2×2 k-points and 540 eV", "whole_molecule": {"held_by": "1 hydrogen bond between its N and the face's H", "shortest_distances_Å": {"its N to the face's H": 1.6}, "binding_energy_eV": {"r²SCAN+rVV10": -0.82, "rev-vdW-DF2": -0.81, "optB88-vdW": -0.96, "HSE06-D3(BJ)": -0.84, "ωB97M-V": -0.78, "spread": "0.18 eV (22%)"}, "vibrations": "calculated", "desorption": {"log10_prefactor_per_second_at_250_C": 17.9, "log10_rate_constant_per_second": {"r²SCAN+rVV10": [9.2, 10.9, 12.0], "rev-vdW-DF2": [9.3, 10.9, 12.0], "optB88-vdW": [7.5, 10.8], "HSE06-D3(BJ)": [8.9, 10.6, 11.8], "ωB97M-V": [9.6, 11.2, 12.3]}}}, "fastest_reaction_by_r²SCAN+rVV10_at_250_C": {"equation": "O–H* + SiMe₃(NMe₂) → O–SiMe₃* + HNMe₂", "sort": "exchange of its NMe₂ with the face's O–H", "lengths_at_its_top_Å": {"O–H, parting": 1.76, "H–N, forming": 1.03, "Si–O, forming": 2.25}, "reaction_energy_with_the_by_product_in_the_gas_eV": {"r²SCAN+rVV10": -0.95, "rev-vdW-DF2": -0.91, "optB88-vdW": -1.02, "HSE06-D3(BJ)": -1.03, "ωB97M-V": -0.99, "spread": "0.12 eV (13%)"}, "desorption_barrier_of_the_by_product_eV": {"r²SCAN+rVV10": 0.32, "rev-vdW-DF2": 0.31, "optB88-vdW": 0.42, "HSE06-D3(BJ)": 0.34, "ωB97M-V": 0.34, "spread": "0.11 eV (34%)"}, "vibrations": "calculated", "log10_prefactor_per_second_at_250_C": 11.4}, "other_reactions": [{"equation": "Si–H* + SiMe₃(NMe₂) → Si–SiMe₃* + HNMe₂", "r²SCAN+rVV10": {"reaction_energy_with_the_by_product_in_the_gas_eV": 0.09}}]}, "SiO₂": {"cell": "1.45 nm², 101 atoms before the gas, 1×1 k-points and 540 eV", "whole_molecule": {"held_by": "1 hydrogen bond between its N and the face's H", "shortest_distances_Å": {"its N to the face's H": 1.61}, "its_most_stretched_bond": "Si–N, by 3%", "bader_charge_of_the_bound_molecule_e": 0.12, "binding_energy_eV": {"r²SCAN+rVV10": -1.08, "rev-vdW-DF2": -1.06, "optB88-vdW": -1.3, "HSE06-D3(BJ)": -1.18, "ωB97M-V": -1.06, "spread": "0.24 eV (22%)"}, "vibrations": "calculated", "desorption": {"log10_prefactor_per_second_at_250_C": 18.4, "log10_rate_constant_per_second": {"r²SCAN+rVV10": [6.5, 8.8, 10.3], "rev-vdW-DF2": [9.0, 10.5], "optB88-vdW": [4.0, 6.7, 8.6], "HSE06-D3(BJ)": [5.4, 9.6], "ωB97M-V": [6.9, 9.1, 10.6]}}}, "fastest_reaction_by_r²SCAN+rVV10_at_250_C": {"equation": "O–H* + SiMe₃(NMe₂) → O–SiMe₃* + HNMe₂", "doubts": ["Some of these results are doubtful; see the notes after them."], "sort": "exchange of its NMe₂ with the face's O–H", "lengths_at_its_top_Å": {"O–H, parting": 2.16, "H–N, forming": 1.02, "Si–O, forming": 1.93}, "reaction_energy_with_the_by_product_in_the_gas_eV": {"r²SCAN+rVV10": -0.99, "rev-vdW-DF2": -0.92, "optB88-vdW": -1.02, "HSE06-D3(BJ)": -1.01, "ωB97M-V": -1.0, "spread": "0.10 eV (10%)"}, "desorption_barrier_of_the_by_product_eV": {"r²SCAN+rVV10": 0.51, "rev-vdW-DF2": 0.47, "optB88-vdW": 0.66, "HSE06-D3(BJ)": 0.54, "ωB97M-V": 0.54, "spread": "0.19 eV (37%)"}, "vibrations": "calculated", "log10_prefactor_per_second_at_250_C": 12.1, "notes_on_the_results": {"doubts": ["An approximate top stands in for its transition state, so its rate is rough.", "Its top is a saddle that a separate search of ours found, and wasn't converged again here."]}}}}, "inhibitor_layers": {"hydroxylated Si": {"form": "a layer of SiC₃H₉ from SiMe₃(NMe₂), held by Si–O bonds, in place of some of the face's H (SiMe₃(NMe₂) + H* → SiC₃H₉* + C₂H₇N)", "molecules_in_the_cell": 4, "molecules_per_nm2": 3.4, "height_Å": 3.6, "bonds_to_the_face": {"Si–O": {"for_each_molecule": 1.0, "mean_Å": 1.66}}, "share_of_the_face_hidden_from_above": 0.88, "widest_opening_from_above_Å": 1.7, "widest_opening_with_one_missing_Å": 4.4, "energy_of_adding_the_first_eV": {"r²SCAN+rVV10": -0.95, "rev-vdW-DF2": -0.91, "optB88-vdW": -1.02, "HSE06-D3(BJ)": -1.03, "ωB97M-V": -0.99, "spread": "0.12 eV (13%)"}}, "SiO₂": {"form": "a layer of SiC₃H₉ from SiMe₃(NMe₂), held by Si–O bonds, in place of some of the face's H (SiMe₃(NMe₂) + H* → SiC₃H₉* + C₂H₇N)", "molecules_in_the_cell": 4, "molecules_per_nm2": 2.8, "height_Å": 3.1, "bonds_to_the_face": {"Si–O": {"for_each_molecule": 1.0, "mean_Å": 1.67}}, "share_of_the_face_hidden_from_above": 0.79, "widest_opening_from_above_Å": 3.2, "widest_opening_with_one_missing_Å": 5.1, "face's_protons_left_in_the_cell": {"O–H": 2}, "energy_of_adding_the_first_eV": {"r²SCAN+rVV10": -1.06, "rev-vdW-DF2": -0.97, "optB88-vdW": -1.11, "HSE06-D3(BJ)": -1.12, "ωB97M-V": -1.06, "spread": "0.15 eV (14%)"}, "loss_by_heat": {"equation": "C₃H₉OSi* + H* → C₃H₁₀OSi", "doubts": ["Some of these results are doubtful; see the notes after them."], "reaction_energy_with_the_by_product_in_the_gas_eV": {"r²SCAN+rVV10": 2.16, "rev-vdW-DF2": 1.95, "optB88-vdW": 2.21, "HSE06-D3(BJ)": 2.31, "ωB97M-V": 2.17, "spread": "0.36 eV (17%)"}, "vibrations": "calculated and estimated", "log10_rate_per_molecule_per_second": {"r²SCAN+rVV10": [-5.6, -1.4, 1.1], "rev-vdW-DF2": [-3.7, -0.4, 1.9], "optB88-vdW": [-6.0, -1.5, 1.2], "HSE06-D3(BJ)": [-7.2, -2.5, 0.2], "ωB97M-V": [-5.7, -1.7, 0.8], "spread": [3.5, 2.1, 1.7]}, "notes_on_the_results": {"doubts": ["Its top has no imaginary vibration among the atoms that were moved, so it's very flat, or needs more of the face to move.", "A path with a saddle 0.28 eV lower was passed over, for its poorer product or its other stages.", "The step C₃H₉OSi* + H* → C₃H₁₀OSi uses up a cell's 2 remaining acidic H, so by itself it can take at most 2 of its 4 molecules, and only thins the layer.", "The layer is crowded, in that its weakest molecule gains 0.4 eV less than a lone one in r²SCAN+rVV10. Any one molecule's loss can relieve that, so a fast loss may only thin the layer."]}}, "loss_by_H₂O": {"equation": "C₃H₉Si* + H₂O → C₃H₁₀OSi + H*", "doubts": ["Some of these results are doubtful; see the notes after them."], "reaction_energy_with_the_by_product_in_the_gas_eV": {"rev-vdW-DF2": 0.29, "optB88-vdW": 0.51, "HSE06-D3(BJ)": 0.46, "ωB97M-V": 0.45}, "vibrations": "calculated", "log10_rate_per_molecule_per_second": {"rev-vdW-DF2": [-12.5, -9.8], "HSE06-D3(BJ)": [-14.0, -11.0, -9.0], "ωB97M-V": [-13.4, -10.5, -8.6]}, "notes_on_the_results": {"doubts": ["The layer is crowded, in that its weakest molecule gains 0.4 eV less than a lone one in r²SCAN+rVV10. Any one molecule's loss can relieve that, so a fast loss may only thin the layer."]}}}}, "precursor_on_a_full_layer": {"hydroxylated Si": {"cell": "1.18 nm², with 132 atoms in the slab and its layer, 2×2 k-points and a cutoff of 540 eV", "not_searched": ["The layer leaves no site for exchange of its Cl with the face's O–H."], "whole_molecule": {"held_by": "no bond or hydrogen bond, going by distances", "shortest_distances_Å": {"its Hf to an inhibitor's C": 3.86}, "height_of_its_Hf_above_the_undisturbed_layer's_highest_heavy_atom_Å": 3.1, "binding_energy_eV": {"r²SCAN+rVV10": -0.3, "rev-vdW-DF2": -0.28, "optB88-vdW": -0.43, "HSE06-D3(BJ)": -0.42, "ωB97M-V": -0.35, "spread": "0.15 eV (50%)"}, "vibrations": "estimated", "desorption": {"log10_rate_constant_per_second": {"r²SCAN+rVV10": ["at once", "at once", "at once"], "rev-vdW-DF2": ["at once", "at once", "at once"], "optB88-vdW": [12.7, "at once", "at once"], "HSE06-D3(BJ)": [12.9, "at once", "at once"], "ωB97M-V": ["at once", "at once", "at once"]}}}}, "SiO₂": {"note": "These take the layer as given, though r²SCAN+rVV10 doesn't show it to stay at 350 °C.", "cell": "1.45 nm², with 149 atoms in the slab and its layer, 1×1 k-points and a cutoff of 540 eV", "whole_molecule": {"held_by": "no bond or hydrogen bond, going by distances", "shortest_distances_Å": {"its Hf to an inhibitor's C": 2.93}, "height_of_its_Hf_above_the_undisturbed_layer's_highest_heavy_atom_Å": 0.3, "bader_charge_of_the_bound_molecule_e": -0.02, "binding_energy_eV": {"r²SCAN+rVV10": -0.53, "rev-vdW-DF2": -0.39, "optB88-vdW": -0.66, "HSE06-D3(BJ)": -0.67, "ωB97M-V": -0.62, "spread": "0.28 eV (53%)"}, "vibrations": "estimated", "desorption": {"log10_prefactor_per_second_at_250_C": 16.5, "log10_rate_constant_per_second": {"r²SCAN+rVV10": [11.5, 12.5, 13.1], "rev-vdW-DF2": ["at once", "at once", "at once"], "optB88-vdW": [10.0, 11.3, 12.1], "HSE06-D3(BJ)": [9.8, 11.1, 12.0], "ωB97M-V": [10.4, 11.6, 12.4]}}}, "fastest_reaction_by_r²SCAN+rVV10_at_250_C": {"equation": "O–H* + HfCl₄ → O–HfCl₃* + HCl", "doubts": ["Some of these results are doubtful; see the notes after them."], "sort": "exchange of its Cl with the face's O–H", "lengths_at_its_top_Å": {"O–H, parting": 1.55, "H–Cl, forming": 1.36, "Hf–O, forming": 2.05}, "vibrations": "calculated and from the clean face and estimated", "log10_prefactor_per_second_at_250_C": 11.6, "notes_on_the_results": {"doubts": ["Its product is a lower form that another search met, perhaps at another place, and no path to that form was searched."]}}, "other_reactions": [{"equation": "O–[C₃H₉Si]* + HfCl₄ → O–HfCl₃* + [C₃H₉Si]Cl, where the inhibitor's group is in square brackets", "doubts": ["Some of these results are doubtful; see the notes after them."], "notes_on_the_results": {"doubts": ["Its saddle wasn't followed down to the reactants and the products.", "Its product is a lower form that another search met, perhaps at another place, and no path to that form was searched."]}}]}}, "precursor_on_a_layer_with_one_molecule_missing": {"hydroxylated Si": {"cell": "1.18 nm², with 120 atoms in the slab and its layer, 2×2 k-points and a cutoff of 540 eV", "whole_molecule": {"held_by": "bonding of its Hf to the face's O", "shortest_distances_Å": {"its Hf to the face's O": 2.33}, "height_of_its_Hf_above_the_undisturbed_layer's_highest_heavy_atom_Å": -0.9, "binding_energy_eV": {"r²SCAN+rVV10": -0.99, "rev-vdW-DF2": -0.81, "optB88-vdW": -1.08, "HSE06-D3(BJ)": -1.14, "ωB97M-V": -1.21, "spread": "0.40 eV (40%)"}, "vibrations": "estimated", "desorption": {"log10_prefactor_per_second_at_250_C": 18.2, "log10_rate_constant_per_second": {"r²SCAN+rVV10": [6.5, 8.8, 10.3], "rev-vdW-DF2": [8.6, 10.5, 11.7], "optB88-vdW": [5.4], "HSE06-D3(BJ)": [4.7, 7.3, 9.0], "ωB97M-V": [3.9, 6.6, 8.5]}}}, "other_reactions": [{"equation": "O–[C₃H₉Si]* + HfCl₄ → O–HfCl₃* + [C₃H₉Si]Cl, where the inhibitor's group is in square brackets"}]}, "SiO₂": {"note": "These take the layer as given, though r²SCAN+rVV10 doesn't show it to stay at 350 °C.", "cell": "1.45 nm², with 137 atoms in the slab and its layer, 1×1 k-points and a cutoff of 540 eV", "whole_molecule": {"held_by": "bonding of its Hf to the face's O", "shortest_distances_Å": {"its Hf to the face's O": 2.35}, "height_of_its_Hf_above_the_undisturbed_layer's_highest_heavy_atom_Å": -0.4, "bader_charge_of_the_bound_molecule_e": -0.06, "binding_energy_eV": {"r²SCAN+rVV10": -0.91, "rev-vdW-DF2": -0.67, "optB88-vdW": -0.95, "HSE06-D3(BJ)": -0.96, "ωB97M-V": -1.04, "spread": "0.37 eV (41%)"}, "vibrations": "estimated", "desorption": {"log10_prefactor_per_second_at_250_C": 17.4, "log10_rate_constant_per_second": {"r²SCAN+rVV10": [6.4, 8.5, 9.9], "rev-vdW-DF2": [9.2, 10.8, 11.9], "optB88-vdW": [5.9, 8.1, 9.6], "HSE06-D3(BJ)": [5.8, 8.0], "ωB97M-V": [4.8, 7.2, 8.8]}}}, "fastest_reaction_by_r²SCAN+rVV10_at_250_C": {"equation": "O–H* + HfCl₄ → O–HfCl₃* + HCl", "sort": "exchange of its Cl with the face's O–H", "lengths_at_its_top_Å": {"O–H, parting": 1.37, "H–Cl, forming": 1.45, "Hf–O, forming": 2.12}, "desorption_barrier_of_the_by_product_eV": {"r²SCAN+rVV10": 0.49, "rev-vdW-DF2": 0.39, "optB88-vdW": 0.46, "HSE06-D3(BJ)": 0.42, "ωB97M-V": 0.45, "spread": "0.10 eV (20%)"}, "vibrations": "calculated and from the clean face and estimated", "log10_prefactor_per_second_at_250_C": 13.1}, "other_reactions": [{"equation": "O–[C₃H₉Si]* + HfCl₄ → O–HfCl₃* + [C₃H₉Si]Cl, where the inhibitor's group is in square brackets"}]}}, "comparison": {"about": "These are calculated steps on ideal slabs, and no forecast of whether or where a film grows, even where the methods agree. A rule that we built on such steps called 22 of 50 published cases of selective deposition rightly (44%), where always saying “no selectivity” gets 25. What follows comes from the same states as the rates above. The precursor's uptake is how often an empty site gains it for at least a second. Where the bound molecule stays that long, every collision is assumed to count, less any that a calculated saddle before that state turns back. Otherwise it's the collisions times the chance of its likeliest reaction that leaves its central atom there. It has a range where a product can fall back or carry that atom off, or where the whole molecule, if it ignored its neighbours, would fill most sites but leaves within a second, as the further step that uses that state up takes a second or no time. Where r²SCAN+rVV10 has a by-product leave within that second, its calculated exit is the further step, and gives no range. By our own criterion the inhibitor stays where a lone molecule takes the layer's form within 100 s at 100 Pa, and then can't return to the gas within a second. A form that loses an H to a metal, or an acidic one to a bare metallic nitride's N or a metal's adsorbed O (whose hop to the metal is assumed), stays instead unless it's over 0.2 eV uphill in free energy, with that H adsorbed or gone as H₂ at 0.1 Pa, and always where we lack the H's energy. The layer is then taken to be complete, unless heat removes one of its molecules, or takes one over the top of a scission on a metal (other than a β hydrogen's), within a second, which may only thin it, and the precursor then has no rate. Nor has it where a form that wouldn't last crosses such a top, or loses one of two fragments other than H, sooner than it returns to the gas. Otherwise, where no form stays the surface is taken to be clean, though a few molecules may still break there, and where only another form does, whose layer wasn't calculated, the precursor has no rate. A layer is full by our own cut-off on what a further molecule gains, and a missing molecule's site is as it was before the inhibitor came. Further bonds, cross-links and reactions of a molecule's leftover ligands are left out, and only a few sorts of loss were searched. A form that has given off a by-product is assumed not to return, though on a hydroxylated oxide it might, by taking a neighbouring OH's proton.", "the_inhibitor's_fate": {"hydroxylated Si": {"note": "These leave out its decomposition, which has no calculated rate.", "r²SCAN+rVV10": ["stays", "stays", "stays"], "rev-vdW-DF2": ["stays", "stays", "stays"], "optB88-vdW": ["stays", "stays", "stays"], "HSE06-D3(BJ)": ["stays", "stays", "stays"], "ωB97M-V": ["stays", "stays", "stays"]}, "SiO₂": {"r²SCAN+rVV10": ["stays", "stays", "is thinned by heat"], "rev-vdW-DF2": ["stays", "stays", "is thinned by heat"], "optB88-vdW": ["stays", "stays", "is thinned by heat"], "HSE06-D3(BJ)": ["stays", "stays", "is thinned by heat"], "ωB97M-V": ["stays", "stays", "is thinned by heat"]}}, "log10_of_the_precursor's_uptake_on_hydroxylated Si_over_that_on_SiO₂": {"without the inhibitor": {"r²SCAN+rVV10": [0.0, -0.1, -0.6], "rev-vdW-DF2": [-0.2, -0.4, -0.5], "optB88-vdW": [0.0, -0.1, -0.4], "HSE06-D3(BJ)": [0.0, 0.0, -0.2], "ωB97M-V": [0.0, 0.0, -0.2], "spread": [0.2, 0.4, 0.4]}}, "at_250_C": {"the inhibitor": "By r²SCAN+rVV10, on hydroxylated Si the inhibitor stays, and on SiO₂ it stays. On hydroxylated Si no rate is given for the layer's loss by heat or H₂O. On SiO₂ the inhibitor's own barrier is rough, as its top is no saddle. On SiO₂ heat removes a better-held molecule of the layer in very roughly 10^1 s (C₃H₉OSi* + H* → C₃H₁₀OSi, +2.2 eV), but that uses up the acidic H, and so only thins it. What that leaves can differ from the calculated gap. On SiO₂ one more molecule would still lower the free energy, by about 0.5 eV. On SiO₂ our full layer is denser than most measured trimethylsilyl layers on silica, so a real one may block far less.", "without the inhibitor": "By r²SCAN+rVV10, on hydroxylated Si the precursor is taken up by reacting (O–H* + HfCl₄ → O–HfCl₃* + HCl), at about 10^4 s⁻¹. On SiO₂ the precursor is taken up by reacting (O–H* + HfCl₄ → O–HfCl₃* + HCl), at about 10^4 s⁻¹. Its calculated uptake is within tenfold on the two by all 5 methods. It's over 1 s⁻¹ on both by all 5 methods."}}, "run_times": {"about": "Measured hours of all the calculations that this pair draws on, most of which other records share. A card is a GPU.", "programs": ["dft", "dft", "PET-MAD-S 1.6.0", "dft-python", "simple-dftd3 1.7"], "r²SCAN+rVV10": {"core_hours": 377.98}, "rev-vdW-DF2": {"core_hours": 30.64}, "optB88-vdW": {"core_hours": 27.67}, "HSE06-D3(BJ)": {"core_hours": 120.22, "card_hours": 0.2}, "ωB97M-V": {"core_hours": 410.7, "card_hours": 0.39}, "searches, and other runs": {"core_hours": 425.68, "card_hours": 0.26}}}